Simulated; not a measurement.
{"property": "adsorption energy beyond DFT", "adsorbate": "CO", "adsorbate_name": "carbon monoxide", "adsorbate_formula": "CO", "surface": "TiN(111), with a full layer of O in the places of the next N", "series": ["Adsorption of light diatomic gases on TiN(111), with a full layer of O in the places of the next N, changing the molecule", "Adsorption of CO on TiN(111), changing how the surface is ended"], "definition": "The energy of the slab with one adsorbate, less those of the relaxed clean slab and the free adsorbate, so that a negative one means binding. It has no zero-point, thermal or spin–orbit term.", "slab": "The slab was cut from the bulk crystal, with 7 atomic layers, of which 4 are Ti. The lowest 3 are held at the bulk's places. A held layer of O covers its back. Its cell has 48 Ti, 36 N and 24 O, and one adsorbate on one side, which is 1.08 per nm².", "structures": "A value beyond DFT is from single points on r²SCAN+rVV10's lattice and structures, and not at its own minimum. The structure with the adsorbate is the lowest found in which it stays whole, from poses that learned potentials proposed. No atom of it is within bonding distance of the surface, and it has no ordinary hydrogen bond.", "methods": {"RPA": "Exact exchange and the RPA's correlation on PBEsol's orbitals, with PAW, cutoffs of 570 eV for the orbitals and 200 eV for the response, and the DFT code's own corrections for that cutoff and for the mesh. It takes the whole slab, without spin, in a cell 26 Å high, with a shifted 2×2 mesh, and the free adsorbate in a box. The slab has Fermi–Dirac smearing of 0.1 eV.", "the functionals": "Plane-wave PAW DFT, with a dipole correction and Gaussian smearing of 0.2 eV, extrapolated to none. r²SCAN+rVV10 relaxed the slabs at a cutoff of 570 eV with a shifted 2×2 mesh, and their energies are single points with a shifted 3×3 mesh. rev-vdW-DF2 and vdW-DF2 each relaxed the lowest structure and its references again, with no search of its own (so a looser form may be lower in it) and with the slab scaled to its own lattice, at 510 eV (570 for vdW-DF2). The free adsorbate is in a box, at Γ with 0.01 eV of smearing. The DFT code's cutoffs are the middle of a smooth edge, and its single points have its search for lower electronic states. The slab's runs have no spin."}, "known_errors": {"beyond DFT": "This sort of face and adsorbate is unchecked against measurements. In tests of convergence alone, a finer mesh or a higher response cutoff moved the RPA by 0.01 eV (1%) on average.", "the functionals": "This sort of face wasn't checked against measurements. On others r²SCAN+rVV10 mostly bound small adsorbates too strongly, with mean errors of 23% for atoms, radicals and CO on bare metals, 31% for other molecules there and 41% on bare conducting compounds. Against the RPA on its own structures, on Cu, Ru, Mo and TiN, r²SCAN+rVV10 bound molecules more strongly by 0.42 eV on average (44%, in 38 cases), and atoms and radicals by 0.45 eV (12%, in 17). rev-vdW-DF2 did so by 21% and 13%. In 70 random cases, two searches that were at least as thorough as this one differed by over 0.05 eV in five (by up to 1.2 eV, or about 50%), and in a sixth only one of them found a minimum with the molecule whole. So a lower structure is missed in a few per cent or more. In 25 cases, 1.3 to 2 times the area moved the energy by 0.02 eV on average (1%), and 0.19 at most. On ten metallic faces two more held layers moved CO's and O's energies by 0.06 eV on average (2%), and by 0.13 at most."}, "notes": ["The full, ordered layer is an idealised ending."], "adsorption_energy_eV": {"RPA": -0.09, "r²SCAN+rVV10": -0.13, "rev-vdW-DF2": -0.11, "vdW-DF2": -0.13}, "agreement": "All the methods agree on the sign.", "structure": {"about": "In Å, from the slab's nearest atom, with z along the outward normal.", "cell_ang": [[10.347, 0.0, 0.0], [-5.174, 8.961, 0.0], [0.0, 0.0, 26.0]], "adsorbate": ["C -1.33 -0.68 2.76", "O -0.79 -1.67 2.86"], "nearest_atoms_of_the_slab": ["O 0.00 0.00 0.00", "O -2.59 -1.50 0.00", "O 0.00 -2.99 0.00", "O -2.59 1.50 0.00", "Ti -1.72 0.01 -0.93", "Ti -1.72 -2.97 -0.92", "Ti 0.87 -1.48 -0.93", "O -2.59 -4.48 0.00", "O 2.59 -1.49 0.00", "O 0.00 2.99 0.00"]}, "run_times": ["the RPA on PBEsol's orbitals, in the DFT code, 2 runs (108 to 110 atoms): 184 to 199 s each on one H200.", "the RPA on PBEsol's orbitals, for the free adsorbate, in the DFT code (2 atoms): 14 s on one H200."]}